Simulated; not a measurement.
{"formula": "LuICl2", "space_group": "C2/m", "property": "refractive index and optical absorption", "method": {"name": "r²SCAN+rVV10 by independent particles, moved to HSE06's gap, without excitons, local fields, phonons or spin–orbit coupling", "program": "dft", "known_error": "In our tests on 54 crystals with direct gaps over 1.2 eV, it missed the refractive index measured below the gap by 3% on average, while Abbe numbers were about a quarter too high, and absorption near the edge was often only half the measured."}, "notes": ["Local fields would lower the index and the absorption most for light polarised perpendicular to its layers. In our tests on four layered semiconductors, that index less the one within the layers was 0.2 to 0.6 too high, so a large birefringence may be half the real one, and a small one many times too small or of the wrong sign. If p, d or f levels of I form a band edge, spin–orbit coupling mixes them, which can brighten a weak or forbidden transition, though not one that parity forbids, and can shrink the spread between polarisations.", "The onsets rest on HSE06's gap, which is too narrow in such halides, and leave out excitons, which lower a real edge and so take back part of that error. In our tests on five, that gap lay from 1.5 eV under the measured edge of absorption to 0.3 above it.", "Coordinates of k are in the reciprocal axes of the conventional cell.", "The remaining notes are on the crystal's structure and ground state.", "The gap of a halide in r²SCAN+rVV10 is typically 25 to 35% too narrow, by our tests.", "With spin–orbit coupling a gap in r²SCAN+rVV10 is usually too narrow, so it needn't be nearer the real one than the gap without."], "caution": "Some of these results are doubtful; see the notes after them.", "values": {"refractive_index_at_long_wavelengths": 1.89, "electronic_permittivity": 3.57, "refractive_index_at_589_nm": 1.94, "refractive_index_at_589_nm_by_polarisation": {"at 38° from c": 1.87, "at 49° from a": 1.96, "along b": 1.98}, "birefringence_at_long_wavelengths": 0.092, "birefringence_at_589_nm": 0.108, "abbe_number": 28, "onset_of_direct_absorption_at_1_per_μm_eV": 4.95, "onset_above_band_gap_eV": 0.31, "onset_of_direct_absorption_at_10_per_μm_eV": 5.02, "direct_absorption_at_589_nm_per_μm": 0, "efficiency_of_an_ideal_solar_cell_0.5_μm_thick_by_direct_absorption_percent": 0.0}, "structure": {"cell": {"a": 6.582, "b": 12.537, "c": 6.434, "beta": 100.98}, "sites": [["Lu", "4g", 0, 0.1694, 0], ["I", "4i", 0.221, 0, 0.2754], ["Cl", "8j", 0.2211, 0.3122, 0.2309]], "relaxed_in": "r²SCAN+rVV10", "starting_structure": "a guess, made by putting other elements into another crystal's structure, and relaxing or resizing it with learned potentials"}, "ground_state": {"method": "r²SCAN+rVV10", "program": "dft", "energy_above_hull_meV_per_atom": 4, "magnetic_order": "none"}, "notes_on_the_results": {"notes": ["Every transition is moved up by 0.71 eV, which makes the least direct gap 4.85 eV, as in HSE06. The band gap in HSE06 is 4.64 eV, and without phonons nothing is absorbed between the two.", "The transition across r²SCAN+rVV10's least direct gap, at a point near k = (0.13, 1, −0.16), is weak: its Kane energy 2|p|²/m is 0.04 eV, as a mean over polarisations. The first transition at that point whose mean Kane energy is 1 eV or more lies 0.18 eV higher.", "Some polarisation reaches 1 per μm at 4.94 eV, and at 5.03 eV all of them do, a spread of 0.09 eV. The first polarisation lies at 49° from a and the last at 33° from a, 83° apart.", "Up to 12 eV, the mean ε₂, smoothed by 0.1 eV, has peaks of 3.6 at 6.0 eV, 5.8 at 8.9 eV and 3.8 at 10.9 eV.", "Spin–orbit coupling, which is left out, narrows the least direct gap by 0.23 eV, and may move the onsets by as much."]}, "run_times": {"this_property": ["HSE06 single point with band energies (8 atoms, 3×3×3 k-mesh, bands at 8 k-points): 12 s on 16 vCPUs (AMD EPYC).", "r²SCAN+rVV10 single point with independent-particle optics (8 atoms, 80 k-points, 112 bands, k·p interpolation between the k-points): 71 s on 4 vCPUs (AMD EPYC).", "r²SCAN+rVV10 single point with independent-particle optics (8 atoms, 80 k-points, 1 k-point for the optics, 32 empty bands): 32 s on 4 vCPUs (AMD EPYC).", "Together these used 10 vCPU-minutes."]}}